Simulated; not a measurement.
{"subject": "Diffusion of one Co adatom on Ru(0001) with Zn in a quarter of its top layer", "series": ["Adatoms on Ru(0001) with Zn in a quarter of its top layer, in which the adatom changes", "Co adatoms on Ru(0001), with a solute in a quarter of its top layer, in which the solute changes"], "substrate": "The cell has Ru₆₀Zn₄ and one adatom, in 10.76 × 10.76 Å at 60°, and is 21.9 Å high. It was cut from the hcp crystal (a = 2.691 Å in PBEsol, and r²SCAN+rVV10's c/a of 1.577), with close-packed rows along x, and its lowest 32 atoms are held. The added element's arrangement is a chosen model, p(2×2), and wasn't compared with others, such as mixed, clustered or misfitted ones. The clean slab was relaxed in each semilocal method, also from one random shake, which found nothing lower by over 0.02 eV. No other reconstruction was tried, whatever the real face does.", "method": {"PBEsol": "Plane-wave PAW in the DFT code, with a cutoff of 420 eV (the middle of a smooth one), 3 × 3 k-points centred on Γ, Gaussian smearing of 0.15 eV extrapolated to zero, and a dipole correction. Spin is collinear, with a free moment. Each site and saddle is converged to 0.03 eV/Å on DFT's own forces, and each saddle's DFT curvature along its path is negative or nearly zero, unless a doubt says otherwise. Forces had an SCF tolerance of 1e-6 eV an atom, which is looser than the default. Each energy had the default, and the program's search for lower electronic states. In a magnetic slab that search keeps the order of the slab's moments.", "r²SCAN+rVV10": "Converged in the same way at its own lattice constant (+0.2%), with a cutoff of 510 eV. Its points began at PBEsol's, and it had no search of its own for other sites or paths.", "RPBE": "Converged in the same way at its own lattice constant (+1.6%), with a cutoff of 420 eV. Its points began at PBEsol's, and it had no search of its own for other sites or paths.", "search": "The learned potential PET-OMat-S v1.0.0, corrected to this case's 16 PBEsol points, proposed the structures. From 9 unlike places it found 2 sites and traced 1 path between sites, and 5 exchanges with one surface atom, of which DFT followed the lowest if it came within about 0.6 eV of the hops. Every energy here is DFT's, but which sites a saddle joins, and the stability of each point in other directions, rest on that corrected potential. An exchange that DFT didn't follow can still end far below the adatom's lowest site.", "left_out": "The energies have no zero-point or thermal part, and no spin–orbit coupling. The cell is neutral, and the surface has no defects but those named."}, "known_errors": ["No measurement on a strained, capped, alloyed or partly covered metal was compared. Against 87 measured barriers on flat faces, mostly of metals, r²SCAN+rVV10's median error is 26% (0.08 eV), more often too high than too low, which misses our mark of 20%. Between cases that share an adatom or a substrate and differ by over 0.1 eV, it has the right order in 169 of 186 pairs, with a mean error of 47% of the mean difference. The measurements have errors too, and those of different laboratories sometimes differ severalfold. On the 67 that all three have, the median errors are 25% in r²SCAN+rVV10, 26% in PBEsol and 19% in RPBE.", "Against 26 measured adsorption energies of metal atoms, nearly all on metals, r²SCAN+rVV10's median error is 26% (0.53 eV; always guessing the measured median gives 15%), and it binds too strongly in 21. That misses our mark of 10%.", "A harder search from other starts, begun on another potential, was made for 24 random cases of this sort. It changed none of 31 barriers by over 0.03 eV, and 2 more had a value in only one of the searches. Rearranged structures are only met by chance, and it met one over 0.1 eV below the usual search's lowest in 1 of those cases. In one its lowest site was 1.6 eV (20%) higher.", "In 15 random cases on flat metals, two more layers with a finer k-mesh and more vacuum changed barriers by a mean of 0.01 eV (2% of their mean size) and at most 0.03 eV, and adsorption energies by a mean of 0.04 eV (1% or less of their mean size) and at most 0.14 eV. In 1 case the larger cell gave no barrier. In one more the two cells' lowest sites were unlike structures, 2.8 eV apart.", "In 11 random cases on flat metals, a wider cell changed barriers by a mean of 0.01 eV (3% of their mean size) and at most 0.07 eV, and adsorption energies by a mean of 0.04 eV (1% of their mean size) and at most 0.11 eV. In one more the two cells' lowest sites were unlike structures, 1.1 eV apart."], "meanings": "An adsorption energy is from the clean slab and the free atom, and is negative where the atom binds. A barrier for hopping is the highest saddle on the lowest route that was found from the adatom's lowest site to a copy of it, less that site's energy. A structure counts as rearranged, and not as a site, if an atom of the slab has left its place, or if the adatom lies over 2 Å below where it would touch the slab from above (by covalent radii).", "doubts": ["Some of these results are doubtful; see the notes after them."], "energies_eV": {"barrier for hopping, in the easiest direction": {"PBEsol": 0.94, "r²SCAN+rVV10": 0.51, "RPBE": 0.813}, "adsorption energy": {"PBEsol": -4.901, "r²SCAN+rVV10": -3.946, "RPBE": -3.643}}, "agreement_between_methods": ["The barrier for hopping spans 0.430 eV among these 3 methods, or 57% of their mean size.", "The adsorption energy spans 1.258 eV among these 3 methods, or 30% of their mean size.", "They agree on the sign of each energy that more than one of them gives."], "rates_per_second": {"about": "At 25, 100, 250 and 400 °C, for crossing one copy of that saddle from the site that its barrier counts from, by transition-state theory with no tunnelling or recrossing. Every method takes PBEsol's prefactors, which treat the adatom alone, on a held slab, as a quantum harmonic oscillator. The prefactors haven't been checked against measurements, and an error of 0.1 eV in a barrier changes a rate 49-fold at 25 °C and 5.6-fold at 400 °C.", "hopping, in the easiest direction": {"prefactor": "3.8e12, 3.8e12, 3.8e12, 3.8e12 (from vibrations of 4.3, 4.3 and 6.4 THz at the site, and 4.7 and 6.8 THz across the saddle)", "PBEsol": "4.9e-4, 7.7e-1, 3.3e3, 3.5e5", "r²SCAN+rVV10": "9.2e3, 4.9e5, 4.6e7, 5.8e8", "RPBE": "6.9e-2, 4.0e1, 5.6e4, 3.1e6", "fastest_over_slowest": "1.9e7, 6.4e5, 1.4e4, 1.7e3"}}, "routes_in_PBEsol": {"barrier for hopping, in the easiest direction": "Routes of this height span the whole plane. On the corrected potential one of them has 2 moves, of 3.1 and 3.1 Å, and advances by (-2.7, 4.7) Å."}, "sites_and_saddles_in_PBEsol": {"lowest site": {"place": "an hcp hollow (above an atom of the second layer)", "nearest_neighbours_A": "3 Ru at 2.31", "height_over_the_clean_slab's_outermost_atom_A": 1.36, "most_displaced_atom_of_the_slab": "Ru, by 0.16 Å", "adatom's_Bader_charge_e": 0.08, "adatom's_Hirshfeld_moment_muB": 1.56, "cell's_moment_muB": 1.69, "change_in_the_work_function_eV": -0.27, "atoms_around_the_adatom_A": "Co 0.00 0.00 0.00; Ru -1.48 -0.85 -1.56; Ru 0.00 1.71 -1.56; Ru 1.48 -0.85 -1.56; Zn -2.69 1.56 -1.33; Zn 2.70 1.56 -1.33; Zn 0.00 -3.11 -1.33; Ru 0.00 0.00 -3.64"}, "saddle of the hop": {"energy_over_the_lowest_site_eV": 0.94, "place": "0.2 Å from a bridge", "nearest_neighbours_A": "1 Ru at 2.20, 1 Zn at 2.34", "height_over_the_clean_slab's_outermost_atom_A": 1.52, "most_displaced_atom_of_the_slab": "Zn, by 0.22 Å", "adatom's_Bader_charge_e": 0.11, "adatom's_Hirshfeld_moment_muB": 1.86, "cell's_moment_muB": 2.24, "change_in_the_work_function_eV": -0.35, "adatom's_rough_share_of_the_motion_along_the_path": 0.94, "atoms_around_the_adatom_A": "Co 0.00 0.00 0.00; Ru 0.71 1.07 -1.78; Zn -0.77 -1.53 -1.60; Ru -1.96 0.90 -1.70; Ru 1.94 -1.34 -1.71; Ru -0.68 3.35 -1.77; Ru 0.65 -0.58 -3.83; Ru 3.38 1.01 -1.75; Ru -3.42 -1.33 -1.77; Zn 2.01 3.30 -1.49; Ru 0.70 -3.73 -1.76"}, "other site 1": {"energy_over_the_lowest_site_eV": 0.282, "place": "an fcc hollow (above no atom of the second layer)", "nearest_neighbours_A": "3 Ru at 2.32", "height_over_the_clean_slab's_outermost_atom_A": 1.41, "most_displaced_atom_of_the_slab": "Ru, by 0.18 Å", "adatom's_Bader_charge_e": 0.08, "adatom's_Hirshfeld_moment_muB": 1.82, "cell's_moment_muB": 2.35, "change_in_the_work_function_eV": -0.26, "atoms_around_the_adatom_A": "Co 0.00 0.00 0.00; Ru 1.48 0.85 -1.57; Ru 0.00 -1.71 -1.57; Ru -1.48 0.85 -1.57; Zn 2.68 -1.55 -1.38; Zn 0.00 3.10 -1.38; Zn -2.69 -1.55 -1.38; Ru 1.35 -0.78 -3.71; Ru 0.00 1.56 -3.71; Ru -1.35 -0.78 -3.71"}}, "clean_surface": {"work_function_eV": {"PBEsol": 5.0, "r²SCAN+rVV10": 4.96, "RPBE": 4.68}, "top_layer's_d_band_centre_from_the_Fermi_level_eV": {"PBEsol": {"Ru": -1.44, "Zn": -6.53}}, "largest_Hirshfeld_moment_of_an_atom_muB": {"PBEsol": 0.0, "r²SCAN+rVV10": 0.6, "RPBE": 0.0}}, "free_atom": {"moment_muB": {"PBEsol": 3.0, "r²SCAN+rVV10": 3.0, "RPBE": 3.0}}, "notes_on_the_results": {"doubts": ["For the other site 1, the program warned in r²SCAN+rVV10 that it couldn't confirm the electronic state as the lowest.", "The clean slab is magnetic in r²SCAN+rVV10 (up to 0.60 μB on an atom), but not in PBEsol and RPBE. That magnetism may be an error of the functional, which its values then carry."]}, "run_times": ["r²SCAN+rVV10 relaxation of a bulk metal in the DFT code (2 atoms): 12 s on 8 vCPUs (AMD EPYC).", "r²SCAN+rVV10 relaxation of a clean slab (64 atoms): 942 s on 16 vCPUs (AMD EPYC).", "PBEsol relaxation of a bulk metal in the DFT code (2 atoms): 8 s on 8 vCPUs (AMD EPYC).", "PBEsol relaxation of a clean slab, 2 runs (64 atoms): 66 to 272 s each on 16 vCPUs (AMD EPYC).", "search for sites and paths on the learned potential PET-OMat-S v1.0.0 (65 atoms): 153 s on 8 vCPUs (AMD EPYC).", "PBEsol single points that steer the search in the DFT code, 5 runs (65 atoms): 11 to 22 s each on one H100.", "search for sites and paths on the learned potential PET-OMat-S v1.0.0, corrected to the DFT points so far, 3 runs (65 atoms): 119 to 202 s each on 8 vCPUs (AMD EPYC).", "PBEsol points that settle a minimum, and its search for lower states, in the DFT code, 2 runs (65 atoms): 29 to 34 s each on one H100.", "PBEsol points that settle a saddle, and its search for lower states, in the DFT code (65 atoms): 33 s on one H100.", "PBEsol single point of a clean slab, with the search for lower states, in the DFT code (64 atoms): 240 s on 16 vCPUs (AMD EPYC).", "PBEsol states of a free atom in the DFT code (1 atoms): 26 s on 8 vCPUs (AMD EPYC).", "PBEsol single points for the adatom's vibrations in the DFT code, 2 runs (65 atoms): 25 to 30 s each on one H100.", "r²SCAN+rVV10 single point of a clean slab, with the search for lower states, in the DFT code (64 atoms): 27 s on one H100.", "r²SCAN+rVV10 states of a free atom in the DFT code (1 atoms): 152 s on 8 vCPUs (AMD EPYC).", "r²SCAN+rVV10 points that settle a minimum, and its search for lower states, in the DFT code, 2 runs (65 atoms): 82 to 198 s each on one H100.", "r²SCAN+rVV10 points that settle a saddle, and its search for lower states, in the DFT code (65 atoms): 90 s on one H100.", "RPBE relaxation of a bulk metal in the DFT code (2 atoms): 8 s on 8 vCPUs (AMD EPYC).", "RPBE relaxation of a clean slab, 2 runs (64 atoms): 70 to 357 s each on 16 vCPUs (AMD EPYC, Intel Xeon).", "RPBE single point of a clean slab, with the search for lower states, in the DFT code (64 atoms): 318 s on 16 vCPUs (AMD EPYC).", "RPBE states of a free atom in the DFT code (1 atoms): 30 s on 8 vCPUs (AMD EPYC).", "RPBE points that settle a minimum, and its search for lower states, in the DFT code, 2 runs (65 atoms): 27 to 28 s each on one H100.", "RPBE points that settle a saddle, and its search for lower states, in the DFT code (65 atoms): 47 s on one H100."]}